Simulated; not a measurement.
{"subject": "Diffusion of one Cu adatom at a close-packed step of fcc Co(100)", "series": ["Adatoms at a close-packed step of fcc Co(100), in which the adatom changes", "Cu adatoms at a close-packed step of metals' fcc (100) faces, in which the substrate's metal changes"], "substrate": "The cell has Co₈₀ and one adatom, in 10.06 × 11.52 Å at 84°, and is 23.1 Å high. It was cut from the fcc crystal (a = 3.557 Å in RPBE), with close-packed rows along x, and its lowest 40 atoms are held. The slab is the vicinal (9 1 1) face, whose straight steps have no kinks and lie only four or five rows apart. In RPBE the slab's moments of over 0.3 μB are all parallel. The clean slab was relaxed in each semilocal method, also from one random shake, which found nothing lower by over 0.02 eV. No other reconstruction was tried, whatever the real face does.", "method": {"RPBE": "Plane-wave PAW in the DFT code, with a cutoff of 420 eV (the middle of a smooth one), 3 × 3 k-points centred on Γ, Gaussian smearing of 0.15 eV extrapolated to zero, and a dipole correction. Spin is collinear, with a free moment. Each site and saddle is converged to 0.03 eV/Å on DFT's own forces, and each saddle's DFT curvature along its path is negative or nearly zero, unless a doubt says otherwise. Forces had an SCF tolerance of 1e-6 eV an atom, which is looser than the default. Each energy had the default, and the program's search for lower electronic states. In a magnetic slab that search keeps the order of the slab's moments.", "r²SCAN+rVV10": "Converged in the same way at its own lattice constant (-1.5%), with a cutoff of 510 eV. Its points began at RPBE's, and it had no search of its own for other sites or paths.", "search": "The learned potential PET-OMat-S v1.0.0, corrected to this case's 33 RPBE points, proposed the structures. From 18 unlike places it found 4 sites and traced 6 paths between sites, and 1 exchange with one surface atom, of which DFT followed the lowest if it came within about 0.6 eV of the hops. Every energy here is DFT's, but which sites a saddle joins, and the stability of each point in other directions, rest on that corrected potential.", "left_out": "The energies have no zero-point or thermal part, and no spin–orbit coupling. The cell is neutral, and the surface has no defects but those named."}, "known_errors": ["Against 5 measured barriers along steps, r²SCAN+rVV10's median error is 35% (0.27 eV), and against 10 measured Ehrlich–Schwoebel barriers it is 0.15 eV (120% of their mean size), with 0.68 eV the worst. PBEsol's are 39% and 136%, and RPBE's 30% and 98%. Always guessing the median measured value would err by 18% and 0.05 eV (44%), so both miss our marks. It was noticed afterwards that one measured descent probably counts from a trap at the step's brink. Counted so, r²SCAN+rVV10's median error falls to 0.10 eV (85%), which still misses. Real steps have kinks, at which descent can be easier. On flat faces, mostly of metals, r²SCAN+rVV10's barriers have a median error of 26% against 87 measurements, which misses our mark of 20%.", "Against 26 measured adsorption energies of metal atoms, nearly all on metals, r²SCAN+rVV10's median error is 26% (0.53 eV; always guessing the measured median gives 15%), and it binds too strongly in 21. That misses our mark of 10%.", "A harder search from other starts, begun on another potential, was made for 7 random cases of this sort (1 slower one had not ended, and may do worse). It changed none of 27 barriers by over 0.03 eV, and 1 more had a value in only one of the searches. Rearranged structures are only met by chance, and it met one over 0.1 eV below the usual search's lowest in none of those cases.", "In 4 random cases at steps, one more layer with a finer k-mesh and more vacuum changed barriers by a mean of 0.02 eV (4% of their mean size) and at most 0.05 eV, and adsorption energies by a mean of 0.01 eV (1% or less of their mean size) and at most 0.01 eV. It changed one case's Ehrlich–Schwoebel barriers by more, from +0.09 to -0.06 eV by a hop, and from -0.07 to -0.16 by exchange. Wider terraces weren't tried. "], "meanings": "An adsorption energy is from the clean slab and the free atom, and is negative where the atom binds. The terrace's hop runs along the step, between the first and second rows behind the edge's own. A barrier for descending counts from the lowest site at the brink, or from the terrace's if the brink has none. An Ehrlich–Schwoebel barrier is the descent's saddle less that of the terrace's hop. In an exchange the adatom takes the place of an atom of the edge, and pushes it out to the step's foot. Exchange on the terrace and along the foot isn't covered, though on some (100) faces it is the terrace's easier move.", "energies_eV": {"barrier for hopping on the terrace": {"RPBE": 0.385, "r²SCAN+rVV10": 0.463}, "barrier for hopping along the step's foot": {"RPBE": 0.254, "r²SCAN+rVV10": 0.334}, "barrier for descending by a hop": {"RPBE": 0.603, "r²SCAN+rVV10": 0.64}, "Ehrlich–Schwoebel barrier, by a hop": {"RPBE": 0.218, "r²SCAN+rVV10": 0.234}, "barrier for descending by exchange": {"RPBE": 0.888, "r²SCAN+rVV10": 0.708}, "Ehrlich–Schwoebel barrier, by exchange": {"RPBE": 0.502, "r²SCAN+rVV10": 0.302}, "energy at the step's foot, from the terrace": {"RPBE": -0.359, "r²SCAN+rVV10": -0.666}, "adsorption energy at the step's foot": {"RPBE": -3.047, "r²SCAN+rVV10": -4.019}}, "rates_per_second": {"about": "At 25, 100, 250 and 400 °C, for crossing one copy of that saddle from the site that its barrier counts from, by transition-state theory with no tunnelling or recrossing. Every method takes RPBE's prefactors, which treat the adatom alone, on a held slab, as a quantum harmonic oscillator. The prefactors haven't been checked against measurements, and an error of 0.1 eV in a barrier changes a rate 49-fold at 25 °C and 5.6-fold at 400 °C.", "hopping on the terrace": {"prefactor": "2.8e12, 2.8e12, 2.7e12, 2.7e12 (from vibrations of 2.9, 2.9 and 4.7 THz at the site, and 2.7 and 5.2 THz across the saddle)", "RPBE": "8.6e5, 1.7e7, 5.4e8, 3.6e9", "r²SCAN+rVV10": "4.1e4, 1.5e6, 9.5e7, 9.4e8"}, "hopping along the step's foot": {"prefactor": "3.5e12, 3.5e12, 3.4e12, 3.4e12 (from vibrations of 2.9, 3.7 and 4.8 THz at the site, and 3.0 and 5.2 THz across the saddle)", "RPBE": "1.8e8, 1.3e9, 1.2e10, 4.3e10", "r²SCAN+rVV10": "7.8e6, 1.1e8, 2.1e9, 1.1e10"}, "descending by a hop": {"prefactor": "2.8e12, 2.8e12, 2.8e12, 2.8e12 (from vibrations of 2.8, 2.8 and 4.8 THz at the site, and 2.6 and 5.0 THz across the saddle)", "RPBE": "1.8e2, 2.0e4, 4.4e6, 8.6e7", "r²SCAN+rVV10": "4.3e1, 6.4e3, 1.9e6, 4.5e7"}, "descending by exchange": {"prefactor": "2.8e12, 2.8e12, 2.7e12, 2.7e12 (assumed to be that for hopping on the terrace, so these rates may be tenfold off or more)", "RPBE": "2.7e-3, 2.8e0, 7.7e3, 6.2e5", "r²SCAN+rVV10": "3.0e0, 7.5e2, 4.2e5, 1.4e7"}}, "sites_and_saddles_in_RPBE": {"terrace site": {"nearest_neighbours_A": "2 Co at 2.48, 2 Co at 2.50", "distance_beyond_the_edge's_row_A": -3.71, "height_over_the_edge's_row_A": 1.8, "most_displaced_atom_of_the_slab": "Co, by 0.03 Å", "adatom's_Bader_charge_e": -0.09, "adatom's_Hirshfeld_moment_muB_along_the_top_layer's": 0.07, "change_in_the_work_function_eV": -0.1, "atoms_around_the_adatom_A": "Cu 0.00 0.00 0.00; Co -1.27 1.50 -1.52; Co 1.27 1.49 -1.52; Co -1.26 -1.01 -1.90; Co 1.27 -1.01 -1.90; Co 0.00 0.51 -3.43"}, "saddle on the terrace": {"energy_over_the_terrace_site_eV": 0.385, "nearest_neighbours_A": "2 Co at 2.37", "distance_beyond_the_edge's_row_A": -3.72, "height_over_the_edge's_row_A": 2.01, "most_displaced_atom_of_the_slab": "Co, by 0.04 Å", "adatom's_Bader_charge_e": -0.05, "adatom's_Hirshfeld_moment_muB_along_the_top_layer's": 0.08, "change_in_the_work_function_eV": -0.17, "adatom's_rough_share_of_the_motion_along_the_path": 0.98, "atoms_around_the_adatom_A": "Cu 0.00 0.00 0.00; Co 0.00 1.56 -1.79; Co 0.00 -0.95 -2.17; Co -2.49 1.53 -1.73; Co 2.49 -0.95 -2.10; Co 2.49 1.52 -1.73; Co -2.49 -0.94 -2.10; Co -1.27 0.56 -3.66; Co 1.27 0.56 -3.66"}, "site at the brink": {"energy_over_the_terrace_site_eV": 0.0, "nearest_neighbours_A": "2 Co at 2.49, 2 Co at 2.50", "distance_beyond_the_edge's_row_A": -1.22, "height_over_the_edge's_row_A": 1.8, "most_displaced_atom_of_the_slab": "Co, by 0.02 Å", "adatom's_Bader_charge_e": -0.09, "adatom's_Hirshfeld_moment_muB_along_the_top_layer's": 0.08, "change_in_the_work_function_eV": -0.1, "atoms_around_the_adatom_A": "Cu 0.00 0.00 0.00; Co -1.27 -0.97 -1.91; Co 1.27 -0.97 -1.91; Co 1.26 1.47 -1.58; Co -1.26 1.47 -1.57; Co 0.00 0.54 -3.43"}, "saddle of the descent by a hop": {"energy_over_the_terrace_site_eV": 0.603, "nearest_neighbours_A": "2 Co at 2.39", "distance_beyond_the_edge's_row_A": 0.74, "height_over_the_edge's_row_A": 1.89, "most_displaced_atom_of_the_slab": "Co, by 0.02 Å", "adatom's_Bader_charge_e": -0.07, "adatom's_Hirshfeld_moment_muB_along_the_top_layer's": 0.08, "change_in_the_work_function_eV": -0.16, "adatom's_rough_share_of_the_motion_along_the_path": 0.99, "atoms_around_the_adatom_A": "Cu 0.00 0.00 0.00; Co -1.26 -0.43 -1.98; Co 1.26 -0.43 -1.98; Co 0.00 1.13 -3.39; Co -1.26 -2.88 -2.33; Co 1.26 -2.88 -2.33; Co 0.00 -1.39 -3.83"}, "saddle of the descent by exchange": {"energy_over_the_terrace_site_eV": 0.888, "nearest_neighbours_A": "1 Co at 2.35, 1 Co at 2.39, 1 Co at 2.45, 1 Co at 2.67", "distance_beyond_the_edge's_row_A": -0.82, "height_over_the_edge's_row_A": 1.21, "most_displaced_atom_of_the_slab": "Co, by 1.20 Å, with its neighbours 1 Co at 2.27, 1 Co at 2.28, 1 Cu at 2.39, 1 Co at 2.62 Å", "adatom's_Bader_charge_e": -0.12, "adatom's_Hirshfeld_moment_muB_along_the_top_layer's": 0.06, "change_in_the_work_function_eV": -0.01, "adatom's_rough_share_of_the_motion_along_the_path": 0.43, "atoms_around_the_adatom_A": "Cu 0.00 0.00 0.00; Co -0.75 -1.70 -1.43; Co -0.65 2.16 -0.79; Co 1.93 1.08 -1.05; Co 1.81 -1.42 -1.36; Co 0.57 0.06 -2.80; Co -3.00 1.03 -1.06; Co -1.88 0.04 -2.87; Co 0.70 2.55 -2.58; Co -3.20 -1.43 -1.40; Co -1.92 2.56 -2.62; Co 0.62 -2.44 -3.30"}, "site at the step's foot": {"energy_over_the_terrace_site_eV": -0.359, "nearest_neighbours_A": "2 Co at 2.47, 1 Co at 2.52, 2 Co at 2.55", "distance_beyond_the_edge's_row_A": 2.51, "height_over_the_edge's_row_A": 0.08, "most_displaced_atom_of_the_slab": "Co, by 0.03 Å", "adatom's_Bader_charge_e": -0.06, "adatom's_Hirshfeld_moment_muB_along_the_top_layer's": 0.05, "change_in_the_work_function_eV": -0.04, "atoms_around_the_adatom_A": "Cu 0.00 0.00 0.00; Co -1.28 -0.92 -1.90; Co 1.28 -0.93 -1.90; Co 0.00 -2.48 -0.46; Co 1.26 1.56 -1.57; Co -1.26 1.57 -1.57; Co 0.00 0.59 -3.48; Co -2.51 -2.47 -0.46; Co 2.51 -2.47 -0.46"}, "saddle along the step's foot": {"energy_over_the_terrace_site_eV": -0.105, "nearest_neighbours_A": "1 Co at 2.35, 1 Co at 2.56, 1 Co at 2.57, 1 Co at 2.60", "distance_beyond_the_edge's_row_A": 2.26, "height_over_the_edge's_row_A": 0.36, "most_displaced_atom_of_the_slab": "Co, by 0.13 Å", "adatom's_Bader_charge_e": -0.04, "adatom's_Hirshfeld_moment_muB_along_the_top_layer's": 0.07, "change_in_the_work_function_eV": -0.07, "adatom's_rough_share_of_the_motion_along_the_path": 0.9, "atoms_around_the_adatom_A": "Cu 0.00 0.00 0.00; Co -0.04 -0.66 -2.25; Co 1.21 -2.15 -0.69; Co -0.04 1.81 -1.83; Co -1.28 -2.15 -0.69; Co 2.47 -0.60 -2.10; Co -2.55 -0.61 -2.11; Co 2.46 1.86 -1.81; Co -2.54 1.86 -1.81; Co 1.23 0.88 -3.73; Co -0.04 -3.14 -2.54; Co -1.31 0.88 -3.73"}}, "clean_surface": {"work_function_eV": {"RPBE": 4.29, "r²SCAN+rVV10": 4.43}, "largest_Hirshfeld_moment_of_an_atom_muB": {"RPBE": 1.94, "r²SCAN+rVV10": 1.98}}, "free_atom": {"moment_muB": {"RPBE": 1.0, "r²SCAN+rVV10": 1.0}}, "run_times": ["r²SCAN+rVV10 relaxation of a bulk metal in the DFT code (1 atoms): 13 s on 8 vCPUs (AMD EPYC).", "r²SCAN+rVV10 relaxation of a clean slab (80 atoms): 1,008 s on 16 vCPUs (AMD EPYC).", "RPBE relaxation of a bulk metal in the DFT code (1 atoms): 6 s on 8 vCPUs (AMD EPYC).", "RPBE relaxation of a clean slab, 2 runs (80 atoms): 89 to 420 s each on 16 vCPUs (AMD EPYC, Intel Xeon).", "search for sites and paths on the learned potential PET-OMat-S v1.0.0 (81 atoms): 269 s on 8 vCPUs (AMD EPYC).", "RPBE single points that steer the search in the DFT code, 6 runs (81 atoms): 96 to 484 s each on 16 vCPUs (AMD EPYC, AMD EPYC 9755, Intel Xeon).", "search for sites and paths on the learned potential PET-OMat-S v1.0.0, corrected to the DFT points so far, 3 runs (81 atoms): 144 to 297 s each on 8 vCPUs (AMD EPYC).", "RPBE points that settle a minimum, and its search for lower states, in the DFT code, 3 runs (81 atoms): 337 to 1,234 s each on 16 vCPUs (AMD EPYC, Intel Xeon, Intel Xeon Platinum 8488C).", "RPBE points that settle a saddle, and its search for lower states, in the DFT code, 4 runs (81 atoms): 579 to 1,374 s each on 16 vCPUs (AMD EPYC, AMD EPYC 9755, Intel Xeon).", "RPBE single point of a clean slab, with the search for lower states, in the DFT code (80 atoms): 527 s on 16 vCPUs (Intel Xeon).", "RPBE states of a free atom in the DFT code (1 atoms): 11 s on 8 vCPUs (AMD EPYC).", "RPBE single points for the adatom's vibrations in the DFT code, 6 runs (81 atoms): 303 to 785 s each on 16 vCPUs (AMD EPYC, AMD EPYC 9755, Intel Xeon).", "r²SCAN+rVV10 single point of a clean slab, with the search for lower states, in the DFT code (80 atoms): 1,203 s on 16 vCPUs (AMD EPYC 9755).", "r²SCAN+rVV10 states of a free atom in the DFT code (1 atoms): 30 s on 8 vCPUs (AMD EPYC).", "r²SCAN+rVV10 points that settle a minimum, and its search for lower states, in the DFT code, 3 runs (81 atoms): 1,204 to 2,350 s each on 16 vCPUs (Intel Xeon).", "r²SCAN+rVV10 points that settle a saddle, and its search for lower states, in the DFT code, 4 runs (81 atoms): 1,102 to 3,270 s each on 16 vCPUs (AMD EPYC, AMD EPYC 9755, Intel Xeon)."]}